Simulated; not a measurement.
{"material": "amorphous SiO₂/largely crystalline HfO₂ with an oxide layer of 75% Po and 25% Ga", "family": "dipole layers between amorphous silica and largely crystalline hafnia", "design": {"dopant": "Po", "codopant": "Ga", "share": 25}, "added_cations_1e14_per_cm2": {"Ga": 1.81, "Po": 5.44}, "method": "Learned potentials made this structure. NEP89 quenched the two films, and PET-MAD relaxed them, and then, with every mass set to 25 u, melted the middle of the stack at 5000 K, held it at 3200 K for 4.5 ps, cooled it to 1400 K in 9 ps and then to 100 K, and relaxed it. r²SCAN at 500 eV (PAW, Γ point, dipole correction) then relaxed it for up to 12 steps, towards 0.12 eV/Å. Atoms tagged 0 stayed where the potentials put them, and those tagged 2 moved as one body. The undoped stacks' and crystalline oxides' values were calculated beforehand in the DFT code, with the same PAW files. A threshold shift is the vacuum step of a blank, which is the same stack with a layer of HfO₂, less this stack's.", "check_against_measurements": "This method missed its check: for six elements, differences between mean shifts were 0.32 V off, where 0.25 was allowed and predicting no change gives 0.44. That supports a large change's direction, and not its size. The other quantities are unchecked. No measured shift was compared for Ga. No measured shift was compared for Po.", "limits": "There is no silicon channel, gate metal or fixed charge, and the layer was put at the interface by hand. The potentials have no explicit long-range electrostatics. PET-MAD's energies favour large dipoles more than r²SCAN's do, so it probably exaggerates differences between layers. The slab's free faces can set its gap. The melt's height is fixed by an assumed volume for each oxide, which the added thickness mostly repeats.", "note": "This is one small glass. Its step scatters from glass to glass by 0.6 to 1.2 V, depending on the layer, so only the mean of many is a prediction. A state's shares are as the DFT code divides it among the atoms, and another division would give other shares.", "zero_of_the_shifts": "The blank only adds HfO₂ to HfO₂, which should shift nothing, yet its vacuum step lies 0.26 ± 0.05 V from that of the stack with no layer, for an unknown cause. So the zero of these shifts is unsure by about that much, and those from the blank were mostly more negative than the measured ones.", "threshold_shift_of_all_cells_V": {"mean": -0.705, "standard_error": 0.066, "cells": 123, "mean_from_the_stack_with_no_layer": -0.446}, "r2SCAN": {"vacuum_step_hafnia_less_silica_eV": -0.9, "slab_gap_eV": 3.188, "highest_filled_state_shares": {"O": 0.95, "Si": 0.0, "Hf": 0.05, "Ga": 0.0, "Po": 0.0}, "lowest_empty_state_shares": {"O": 0.45, "Si": 0.01, "Hf": 0.05, "Ga": 0.0, "Po": 0.49}, "threshold_shift_V": -1.044, "largest_force_left_eV_per_angstrom": 0.057, "dopants": {"Ga": {"effective_coordination_number": 4.47, "oxygen_bond_angstrom": 1.906, "share_of_its_oxygens_on_Si": 0.4, "share_of_its_oxygens_on_Hf": 0.7}, "Po": {"effective_coordination_number": 3.91, "oxygen_bond_angstrom": 2.097, "share_of_its_oxygens_on_Si": 0.48, "share_of_its_oxygens_on_Hf": 0.43}}, "Si_O_Si_bridges": 41, "oxygens_on_one_Si": 14, "O_O_bonds": 0}, "structure_from_the_learned_potentials": {"cell_angstrom": [10.5, 10.5, 30.0], "elements": "O O O O O Si Si O Si Si Si Si O O O O O O Si O O O Si O Si Si O Si Si O O O O O O Si O O O O Si O O O O Si Si Si O O O Si Si Si O O O O O O O Si O O O Si O O Si Si O O Hf Hf O Hf Hf O Hf O O O O O Hf O O O O Hf O O Hf Hf Hf Hf Hf O Hf O O Hf Hf O O O O O O O O Hf O O Hf O Hf O O O O O Hf O O Hf O O O O O Hf O O O O Hf O Hf O O O Hf O Ga Po O Po O O Po Po Ga O O O O O Po O O Po O O O O O", "tags": "11100010101011010011110001001100010111001110101101010011110111000111000021212112221112111112212111112221211122222222222121111112212221112112122211111111111111111111111", "positions_angstrom": [[7.652, 0.134, 10.564], [1.391, 8.075, 10.315], [9.885, 9.523, 10.517], [3.056, 2.138, 5.613], [9.836, 2.84, 7.906], [6.588, 8.017, 8.863], [0.027, 8.233, 11.206], [6.633, 6.939, 7.659], [2.861, 8.237, 9.734], [5.746, 5.693, 7.171], [8.081, 1.338, 11.525], [9.728, 3.36, 6.352], [9.576, 1.225, 12.204], [3.151, 7.067, 13.671], [7.892, 8.933, 8.708], [0.548, 1.768, 10.047], [4.562, 0.267, 6.781], [6.863, 2.815, 7.846], [6.486, 7.375, 14.086], [0.766, 3.147, 12.531], [8.117, 2.548, 10.487], [6.376, 7.34, 10.296], [1.737, 2.535, 6.447], [1.404, 1.349, 7.523], [3.181, 6.99, 7.026], [0.177, 5.654, 10.408], [0.522, 5.616, 8.855], [4.098, 9.515, 7.647], [3.036, 0.689, 13.175], [6.978, 3.374, 16.314], [2.936, 9.624, 8.799], [5.341, 8.984, 8.536], [10.031, 4.957, 6.477], [1.743, 0.853, 12.229], [1.696, 6.51, 6.625], [0.538, 1.791, 11.682], [3.748, 8.082, 11.102], [3.264, 9.577, 13.266], [3.284, 7.019, 8.661], [5.412, 4.876, 8.532], [5.644, 1.699, 13.498], [9.965, 5.417, 13.451], [8.358, 0.246, 17.03], [1.871, 3.975, 7.216], [5.887, 0.643, 14.73], [6.883, 3.196, 6.251], [0.813, 4.725, 12.906], [2.269, 6.302, 14.802], [3.531, 8.483, 6.524], [1.921, 4.872, 14.103], [0.426, 2.668, 5.491], [3.856, 8.173, 12.724], [5.512, 3.273, 8.646], [0.095, 1.511, 8.479], [9.712, 6.907, 10.722], [7.362, 4.578, 12.022], [1.353, 5.5, 11.533], [0.106, 8.305, 12.79], [6.562, 4.777, 6.122], [5.941, 5.839, 14.386], [5.509, 3.212, 14.036], [8.726, 9.987, 9.527], [9.449, 0.382, 8.381], [4.343, 6.039, 6.446], [8.344, 2.953, 5.644], [8.274, 4.112, 10.713], [5.432, 3.222, 10.244], [5.431, 8.07, 13.053], [0.892, 5.282, 7.317], [4.426, 1.811, 6.404], [4.299, 2.592, 7.827], [5.72, 2.302, 5.556], [7.454, 1.764, 24.079], [0.422, 5.192, 20.39], [2.201, 0.621, 24.498], [0.592, 8.384, 20.053], [3.953, 1.771, 24.078], [6.387, 8.212, 15.476], [9.132, 0.194, 18.982], [2.198, 5.874, 24.506], [0.451, 3.024, 22.5], [9.201, 8.314, 24.448], [6.002, 7.113, 20.692], [3.055, 1.176, 14.733], [3.934, 3.167, 20.245], [5.706, 0.621, 24.502], [4.231, 6.506, 19.003], [1.883, 6.729, 20.336], [4.3, 1.138, 17.148], [7.429, 3.236, 20.368], [2.391, 9.636, 16.673], [0.448, 5.55, 22.691], [3.949, 7.024, 24.076], [2.394, 0.319, 18.31], [9.202, 9.682, 22.969], [2.459, 5.966, 18.191], [7.81, 7.974, 20.315], [5.591, 4.358, 20.802], [7.657, 8.606, 17.07], [1.405, 7.722, 18.146], [9.199, 5.872, 24.509], [0.45, 1.767, 24.079], [5.702, 9.686, 22.973], [0.632, 10.414, 19.062], [5.701, 5.877, 24.505], [2.249, 9.264, 20.87], [7.516, 5.042, 9.651], [2.219, 4.153, 20.836], [7.454, 0.299, 22.681], [5.7, 3.063, 24.453], [9.202, 3.059, 24.461], [2.2, 9.688, 22.97], [2.198, 8.316, 24.442], [0.45, 8.276, 22.489], [7.452, 7.022, 24.078], [0.45, 0.303, 22.683], [9.201, 4.432, 22.986], [7.46, 3.022, 22.5], [5.697, 8.317, 24.448], [0.746, 4.935, 18.491], [3.952, 8.276, 22.49], [5.923, 9.81, 17.304], [0.502, 8.681, 16.544], [9.546, 8.694, 18.138], [8.655, 2.069, 19.303], [5.423, 0.164, 19.194], [9.835, 4.314, 10.708], [7.456, 8.271, 22.492], [3.95, 5.549, 22.693], [3.622, 3.929, 18.327], [3.954, 0.302, 22.686], [5.701, 4.437, 22.983], [2.203, 3.062, 24.453], [9.524, 2.664, 15.644], [0.295, 0.053, 15.703], [9.173, 4.299, 20.891], [0.449, 7.024, 24.075], [7.219, 7.192, 18.438], [3.97, 8.087, 20.416], [9.2, 0.616, 24.499], [9.308, 9.516, 20.778], [7.453, 5.548, 22.692], [2.198, 4.435, 22.982], [3.953, 3.024, 22.496], [9.666, 7.228, 14.002], [8.686, 3.98, 17.26], [7.916, 7.28, 13.419], [7.32, 4.335, 14.435], [9.615, 6.914, 20.344], [2.938, 5.954, 16.239], [3.318, 2.849, 16.413], [4.534, 9.949, 15.782], [5.971, 5.887, 19.287], [7.157, 4.531, 18.824], [9.158, 8.343, 15.595], [3.501, 1.314, 19.707], [7.082, 1.564, 12.748], [5.406, 9.591, 20.874], [5.815, 5.38, 10.806], [5.905, 1.969, 19.935], [0.939, 7.198, 15.176], [9.045, 0.771, 15.164], [1.793, 2.033, 17.358], [8.476, 5.526, 15.991], [4.396, 1.316, 12.53], [7.352, 9.714, 19.219], [3.863, 9.37, 18.854]]}, "structure_after_r2SCAN": {"cell_angstrom": [10.5, 10.5, 30.0], "elements": "O O O O O Si Si O Si Si Si Si O O O O O O Si O O O Si O Si Si O Si Si O O O O O O Si O O O O Si O O O O Si Si Si O O O Si Si Si O O O O O O O Si O O O Si O O Si Si O O Hf Hf O Hf Hf O Hf O O O O O Hf O O O O Hf O O Hf Hf Hf Hf Hf O Hf O O Hf Hf O O O O O O O O Hf O O Hf O Hf O O O O O Hf O O Hf O O O O O Hf O O O O Hf O Hf O O O Hf O Ga Po O Po O O Po Po Ga O O O O O Po O O Po O O O O O", "tags": "11100010101011010011110001001100010111001110101101010011110111000111000021212112221112111112212111112221211122222222222121111112212221112112122211111111111111111111111", "positions_angstrom": [[7.762, 0.064, 10.635], [1.515, 8.043, 10.413], [9.982, 9.444, 10.428], [3.056, 2.138, 5.613], [9.836, 2.84, 7.906], [6.588, 8.017, 8.863], [0.114, 8.207, 11.218], [6.633, 6.939, 7.659], [2.934, 8.241, 9.742], [5.746, 5.693, 7.171], [8.235, 1.31, 11.517], [9.728, 3.36, 6.352], [9.74, 1.178, 12.173], [3.381, 6.959, 13.521], [7.892, 8.933, 8.708], [0.639, 1.725, 10.019], [4.562, 0.267, 6.781], [6.863, 2.815, 7.846], [6.683, 7.234, 14.04], [0.982, 3.064, 12.471], [8.233, 2.482, 10.434], [6.434, 7.282, 10.269], [1.737, 2.535, 6.447], [1.404, 1.349, 7.523], [3.181, 6.99, 7.026], [0.272, 5.599, 10.424], [0.522, 5.616, 8.855], [4.098, 9.515, 7.647], [3.224, 0.614, 13.144], [7.245, 3.251, 16.258], [2.936, 9.624, 8.799], [5.341, 8.984, 8.536], [10.031, 4.957, 6.477], [1.92, 0.75, 12.182], [1.696, 6.51, 6.625], [0.719, 1.708, 11.648], [3.922, 8.092, 11.038], [3.508, 9.506, 13.257], [3.284, 7.019, 8.661], [5.412, 4.876, 8.532], [5.799, 1.624, 13.462], [10.225, 5.339, 13.408], [8.813, 0.14, 16.886], [1.871, 3.975, 7.216], [6.072, 0.48, 14.583], [6.883, 3.196, 6.251], [1.05, 4.636, 12.85], [2.567, 6.193, 14.701], [3.531, 8.483, 6.524], [2.193, 4.765, 14.008], [0.426, 2.668, 5.491], [4.082, 8.126, 12.656], [5.512, 3.273, 8.646], [0.095, 1.511, 8.479], [9.829, 6.851, 10.788], [7.456, 4.508, 11.969], [1.527, 5.402, 11.448], [0.168, 8.338, 12.795], [6.562, 4.777, 6.122], [6.083, 5.727, 14.368], [5.642, 3.105, 14.078], [8.776, 9.945, 9.521], [9.449, 0.382, 8.381], [4.343, 6.039, 6.446], [8.344, 2.953, 5.644], [8.362, 4.055, 10.655], [5.476, 3.22, 10.244], [5.653, 7.966, 12.997], [0.892, 5.282, 7.317], [4.426, 1.811, 6.404], [4.299, 2.592, 7.827], [5.72, 2.302, 5.556], [7.923, 1.596, 23.922], [0.889, 4.992, 20.244], [2.67, 0.452, 24.341], [1.005, 8.203, 19.954], [4.422, 1.602, 23.921], [6.66, 8.088, 15.416], [9.545, 0.046, 18.852], [2.667, 5.706, 24.349], [0.92, 2.855, 22.343], [9.67, 8.145, 24.291], [6.44, 6.928, 20.573], [3.261, 1.123, 14.677], [4.4, 3.005, 20.13], [6.175, 0.452, 24.345], [4.674, 6.336, 18.856], [2.324, 6.562, 20.183], [4.605, 1.018, 17.086], [7.906, 3.094, 20.222], [2.728, 9.536, 16.639], [0.918, 5.381, 22.534], [4.418, 6.856, 23.919], [2.824, 0.046, 18.422], [9.671, 9.513, 22.812], [2.873, 5.863, 18.064], [8.244, 7.809, 20.186], [6.055, 4.212, 20.635], [8.005, 8.5, 16.96], [1.788, 7.592, 18.023], [9.668, 5.704, 24.352], [0.919, 1.598, 23.922], [6.172, 9.517, 22.816], [0.999, 10.191, 18.986], [6.17, 5.708, 24.348], [2.729, 9.147, 20.63], [7.597, 4.982, 9.592], [2.682, 3.994, 20.687], [7.923, 0.13, 22.524], [6.17, 2.894, 24.296], [9.671, 2.89, 24.304], [2.669, 9.519, 22.813], [2.667, 8.147, 24.285], [0.919, 8.107, 22.332], [7.921, 6.853, 23.921], [0.919, 0.134, 22.526], [9.67, 4.263, 22.83], [7.93, 2.853, 22.343], [6.166, 8.148, 24.291], [1.208, 4.767, 18.337], [4.421, 8.108, 22.333], [6.364, 9.815, 17.145], [0.871, 8.599, 16.432], [9.914, 8.558, 17.981], [9.09, 1.925, 19.133], [5.893, 0.042, 19.065], [9.922, 4.266, 10.72], [7.925, 8.102, 22.335], [4.419, 5.38, 22.536], [4.011, 3.759, 18.212], [4.424, 0.134, 22.529], [6.17, 4.268, 22.826], [2.672, 2.893, 24.296], [9.751, 2.525, 15.359], [0.673, -0.081, 15.438], [9.648, 4.113, 20.734], [0.918, 6.855, 23.918], [7.586, 7.067, 18.298], [4.467, 7.914, 20.269], [9.669, 0.447, 24.342], [9.72, 9.336, 20.647], [7.922, 5.38, 22.535], [2.667, 4.266, 22.825], [4.422, 2.856, 22.339], [9.856, 7.112, 13.959], [9.03, 3.816, 17.05], [8.101, 7.044, 13.368], [7.447, 4.223, 14.384], [10.037, 6.732, 20.19], [3.302, 5.855, 16.1], [3.474, 2.637, 16.452], [4.847, 9.826, 15.763], [6.412, 5.719, 19.148], [7.675, 4.418, 18.691], [9.461, 8.24, 15.48], [3.98, 1.128, 19.675], [7.274, 1.619, 12.748], [5.888, 9.424, 20.718], [5.921, 5.325, 10.773], [6.362, 1.852, 19.766], [1.262, 7.099, 15.093], [9.396, 0.586, 14.993], [2.071, 1.768, 17.504], [8.749, 5.384, 15.844], [4.572, 1.252, 12.458], [7.785, 9.559, 19.071], [4.396, 9.164, 18.665]]}, "run_times": ["melt and quench of 2 cells with the learned potential PET-MAD, 64 runs (167 atoms): 2,151 to 11,276 s each on 4 vCPUs (AMD EPYC, Intel Xeon).", "r²SCAN relaxation, 127 runs (167 atoms): 520 to 3,984 s each on 16 vCPUs (AMD EPYC, Intel Xeon).", "HSE06 single point, 4 runs (167 atoms): 663 to 1,108 s each on 16 vCPUs (AMD EPYC, Intel Xeon)."]}